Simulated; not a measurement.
{"formula": "Rb2ZnSnBr6", "space_group": "R-3", "property": "Mössbauer parameters", "of": {"nucleus": "119Sn"}, "method": {"name": "r²SCAN+rVV10", "program": "dft", "known_error": "In our tests its isomer shifts missed 27 measured ones by 0.12 mm/s on average, and its splittings were typically a quarter off, and too large for tin(II)."}, "notes": ["The parameters are for atoms at rest. Velocities are for the γ ray of 23.87 keV. The splitting has the sign of eQVzz, for the excited level's tabulated quadrupole moment Q of −132 mb (Stone, IAEA, INDC(NDS)-0833, 2021).", "The isomer shift is against CaSnO₃ or SnO₂, from the density at the nucleus by a straight line that is fitted to the measured shifts of 27 sites. How well it ranks similar crystals hasn't been tested.", "Spin–orbit coupling is left out, which can move the gradients at and beside Sn. In our tests it moved some heavy elements' by next to nothing, and Bi's in Bi₂Se₃ by over half.", "The remaining notes are on the crystal's structure and ground state.", "The gap of a halide in r²SCAN+rVV10 is typically 25 to 35% too narrow, by our tests."], "structure": {"cell": {"a": 7.789, "c": 18.449}, "sites": [["Rb", "6c", 0, 0, 0.248], ["Zn", "3a", 0, 0, 0], ["Sn", "3b", 0, 0, 0.5], ["Br", "18f", 0.0216, 0.4532, 0.747]], "relaxed_in": "r²SCAN+rVV10", "starting_structure": "a calculated one from the Alexandria database"}, "values": {"sites": {"Sn": {"isomer_shift_mm_per_s": 4.13, "quadrupole_splitting_mm_per_s": -0.09, "Vzz_1e21_V_per_m2": 1.05, "asymmetry": 0, "Vzz_axis": "along c"}}}, "ground_state": {"method": "r²SCAN+rVV10", "program": "dft", "energy_above_hull_meV_per_atom": 61, "magnetic_order": "none"}, "notes_on_the_results": {"notes": ["By Löwdin's projections, Sn's valence shell holds 1.93 s and 1.48 p electrons, of which the p orbital along the axis of Vzz holds 0.49 electrons, and the two across it 0.50 each on average. These counts move charge from anions to cations, so they compare only between sites with like neighbours, and to about 0.03 electron. In our tests an imbalance of under 0.2 electron followed the gradient poorly. In a few test crystals an s electron was worth about +3.6 mm/s of shift, and a p electron −0.4.", "The remaining notes are on the crystal's structure and ground state.", "The crystal's relaxation began in space group R3 with 10 atoms in the primitive cell, and ended within 0.03 Å of the higher symmetry of space group R-3."]}, "run_times": {"this_property": ["r²SCAN+rVV10 single point with electric field gradients (10 atoms, 5×5×5 k-mesh): 37 s on 4 vCPUs (Intel Xeon).", "r²SCAN+rVV10 single point (10 atoms, 5×5×5 k-mesh): 47 s on 4 vCPUs (Intel Xeon).", "Together these used 5.6 vCPU-minutes."]}}